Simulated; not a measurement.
{"formula": "Ba3Mg2Au4", "space_group": "C2/m", "property": "Bader charges", "method": {"name": "r²SCAN, with Bader's analysis of the density", "program": "our DFT code", "known_error": "In our tests on over 100 crystals, our DFT code's and VASP's mean charges of an element differed by 0.01 e in the median, and by about 0.3 e at most, in perchlorates, where our DFT code's match a calculation with all the electrons."}, "notes": ["Sites are numbered by element in the order of the structure's list, and are given only where an element's atoms differ by 0.05 e or more.", "A Bader charge is not an oxidation state: in a salt it's usually smaller, and in an alloy it also counts how the atoms share the space.", "Our own script averages the atoms' charges, and gives any maximum of the density on a bond between two like atoms of a non-metal or metalloid to those atoms.", "Electrons between the atoms, as in an electride, count as an atom's unless the density has a maximum there.", "The values leave out spin–orbit coupling."], "structure": {"cell": {"a": 12.99, "b": 4.65, "c": 9.555, "beta": 114.09}, "sites": [["Ba", "2a", 0, 0, 0], ["Ba", "4i", 0.3783, 0, 0.3002], ["Mg", "4i", 0.3169, 0, 0.647], ["Au", "4i", 0.0977, 0, 0.4137], ["Au", "4i", 0.2866, 0, 0.9222]], "relaxed_in": "r²SCAN", "starting_structure": "a calculated one from the Alexandria database"}, "values": {"mean_charges_e": {"Ba": 1.25, "Mg": 1.37, "Au": -1.62}, "charges_of_unlike_sites_e": {"Ba1": 1.3, "Ba2": 1.22, "Au1": -1.95, "Au2": -1.29}, "mean_basin_volumes_Å3": {"Ba": 28.5, "Mg": 9.3, "Au": 39.8}}, "ground_state": {"method": "r²SCAN", "program": "our DFT code", "energy_above_hull_meV_per_atom": 40, "magnetic_order": "none"}, "run_times": {"this_property": ["Our DFT code, r²SCAN single point with Bader charges (9 atoms, 432 k-points): 18 s on 16 vCPUs (AMD EPYC)."]}}